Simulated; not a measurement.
{"formula": "GeS2", "space_group": "P4_2/nmc", "property": "point defect", "of": {"defect": "As on Ge's site"}, "method": {"name": "DD-RSH-CAM supercell at one k-point, with the atoms held where r²SCAN+rVV10 left them after a search in PBEsol, and corrected for its size", "program": "VASP 6.6.1, with our DFT code for the band gap and the permittivities, and pydefect 0.10.1 for the correction", "known_error": "Seventeen donors' levels were 0.19 eV from measured ones on average, but the six deeper than 0.1 eV were 0.4 off and the worst 1.7."}, "notes": ["Charges from +1 to −1 were calculated, in a supercell of 48 atoms whose images lie 9.8 Å apart. There, at one mean-value k-point, away from Γ, VASP relaxed ten defect structures with PBEsol, and then, with r²SCAN+rVV10, the best at each charge that the defect held. A relaxation stops, often at its first step in the second functional, once it is predicted to gain under 4 meV more in the first or 8 meV in the second, and that gain is counted. One that runs out of steps may have up to 50 meV left. The size correction (after Kumagai and Oba) uses a static permittivity of 5.2 to 10.1 by axis.", "Only the nearest neighbours are listed, so longer bonds may be left out.", "The remaining notes are on the crystal's structure and ground state.", "A real form can lie above another if it is made at high pressure or temperature. DFT can also misrank two forms, as r²SCAN puts rutile above anatase, and hcp Co above bcc.", "The gap in r²SCAN+rVV10 is typically 20 to 30% too narrow, by our tests."], "caution": "Some of these results are doubtful; see the notes after them.", "structure": {"origin_choice": 2, "cell": {"a": 3.476, "c": 11.006}, "sites": [["Ge", "2a", 0.75, 0.25, 0.75], ["S", "4d", 0.25, 0.25, 0.1221]], "relaxed_in": "r²SCAN+rVV10", "starting_structure": "a calculated one from the Materials Project"}, "values": {"host_band_gap_eV": 2.81, "stable_charges": [1, 0, -1], "transition_levels": [{"charges": "+1/0", "above_valence_band_eV": 1.6, "below_conduction_band_eV": 1.2}, {"charges": "0/-1", "above_valence_band_eV": 1.72, "below_conduction_band_eV": 1.09}]}, "ground_state": {"method": "r²SCAN+rVV10", "program": "our DFT code", "energy_above_hull_meV_per_atom": 26, "magnetic_order": "none"}, "notes_on_the_results": {"notes": ["VASP then ran DD-RSH-CAM on three of the defect's structures and on the perfect cell, with the atoms held. Those are the states that were stable in r²SCAN or might become so, and the hybrid hasn't tested any other charge. The valence-band top is the perfect cell's highest level, moved by r²SCAN's step from its k-point to the true top, and the gap of 2.8 eV is DD-RSH-CAM's by our DFT code. DD-RSH-CAM's share of exact exchange falls from 100% at short range to 18% at long range, which is the inverse of the crystal's electronic permittivity, and is half way between at 0.4 Å.", "As the Fermi level rises through the gap, the defect's charge goes from +1 to 0, then −1. (+1/0) lies 1.60 eV above the valence-band top and 1.20 eV below the conduction-band bottom. (0/−1) lies 1.72 eV above the valence-band top and 1.09 eV below the conduction-band bottom.", "Counting from the valence-band top, the study from r²SCAN+rVV10's energies, in HSE06's gap of 2.3 eV, has (+1/0) at 1.10 eV; (0/−1) at 1.33 eV. That puts (+1/0) 1.16 eV and (0/−1) 0.94 eV below HSE06's conduction-band bottom.", "At a charge of +1, it has 4 S at 2.20 Å, where Ge had 4 S at 2.24 Å. At a charge of 0, with one unpaired electron and 83% of the atoms' spin on three S and one As, it has 4 S at 2.27 to 2.40 Å, where Ge had 4 S at 2.24 Å. At a charge of −1, it has 4 S at 2.32 to 2.59 Å, where Ge had 4 S at 2.24 Å.", "The charge 0 is stable by only 0.06 eV, which is within this method's error, so it may not be stable at all.", "The remaining notes are on the crystal's structure and ground state.", "The crystal lies 26 meV per atom above another structure of this formula, a measured one (COD 1528803) in space group I-42d, whose strongest bonds, judged by their lengths, form a three-dimensional network."]}, "run_times": {"this_property": ["Our DFT code, r²SCAN DFPT permittivity and Born charges with their ground state (6 atoms, 128 k-points, 432-point k-mesh for the density and further k-points of its own for the field's response): 62 s on 4 vCPUs (AMD EPYC).", "Our DFT code, RPA@r²SCAN dielectric matrix at one q-point with its ground state (6 atoms, 9 k-points, 1,194 empty bands, 150 eV screening cutoff): 12 s on 16 vCPUs (AMD EPYC).", "Our DFT code, DD-RSH-CAM single point (6 atoms, 98 k-points): 19 s on 16 vCPUs (AMD EPYC).", "Our DFT code, DD-RSH-CAM's screened stand-in single point with band energies (6 atoms, 98 k-points, bands at 4 k-points): 32 s on 16 vCPUs (AMD EPYC).", "Our DFT code, r²SCAN single point, 2 runs (6 atoms): 6 s (64 k-points) and 7 s (288 k-points) on 4 vCPUs (AMD EPYC).", "Our DFT code, r²SCAN single point with band energies, 2 runs (6 atoms, 64 k-points): 7 s (bands at 21 k-points) and 8 s (bands at 67 k-points) on 4 vCPUs (AMD EPYC).", "Our DFT code, HSE06 single point with band energies (6 atoms, 98 k-points, bands at 4 k-points): 30 s on 16 vCPUs (AMD EPYC).", "Our DFT code, r²SCAN single point with band energies (6 atoms, 144 k-points, bands at 4 k-points): 6 s on 4 vCPUs (AMD EPYC).", "Our DFT code, r²SCAN DFPT Γ-point phonons, permittivity and Born charges with their ground state (6 atoms, 128 k-points, 432-point k-mesh for the density and further k-points of its own for the field's response): 29 s on 16 vCPUs (AMD EPYC).", "pydefect, finite-size charge corrections, 11 runs: 2 to 3 s each on 4 vCPUs (AMD EPYC), summing to 24 s.", "Its runs, timed or not, include those on the perfect crystal, and the semilocal search for the defect's structures."]}}